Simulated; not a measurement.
{"step": "SiH3N(CH3)2* → SiH2N(CH3)2* + H*", "covered_by": "N(CH3)2*, 6 in the cell, or 3.8 a nm²", "face": "IrSi(011)", "about": "Part of a network of reactions for the thermal atomic layer deposition of IrSi on itself. The slab was cut from the crystal at rev-vdW-DF2's lattice (a = 5.556, b = 3.295, c = 6.265 Å), and is 7.4 Å thick, with its lowest 50% of atoms held and Si outermost. In rev-vdW-DF2 it had the lowest surface energy, by only 1 to 3%, of 38 endings of 9 low-index faces that aren't polar, each in its smallest cell, at chemical potentials midway between those of the film's equilibria with its two neighbouring solids. In rev-vdW-DF2's tests of this slab with Cl, CO and an adatom, a finer k-mesh than the energies' moved an energy of adsorption by up to 0.03 eV (1.6%), and more held layers by 0.07 eV (4.1%), where the percentages are of those energies' mean size.", "method": "Plane-wave PAW DFT in our DFT code. rev-vdW-DF2 made the structures and vibrations, from starts that learned potentials proposed, and r²SCAN+rVV10, optB88-vdW and RPBE are single points on those structures. optB88-vdW is close kin to rev-vdW-DF2, so their agreement shows little. RPBE has no dispersion, so it binds large fragments too weakly, to the slab and to each other. A star marks what is adsorbed. Energies are electronic, with no zero-point energy unless they say so. PET-MAD ran with D3 dispersion. The slab is Ir48Si48, with its lowest 48 atoms held, in a cell of 1.57 nm² by 25 Å, with a dipole correction. Its k-mesh is 2×2 shifted for structures and 2×2 shifted for energies, which are extrapolated from a Gaussian smearing of 0.2 eV. Each energy had a search for lower electronic states. rev-vdW-DF2's also tested for a magnet, and the other methods have spin only where it found one. In a bond or a structure the slab's atoms are marked (s) and the layer's (l), and z is from the slab's highest atom under the layer alone. Atoms count as bonded within 1.22 times the sum of their covalent radii plus 0.1 Å, and hollows of different stacking aren't told apart. Wavenumbers are with the slab held still, so by the reduced mass the stretch of a bond to one of its atoms is too low, by up to about half where that atom is much the lighter. The layer is held still too, so the stretch of a heavy atom's bond to one of its light atoms can be several times too low. The layer's copies are spectators, and whatever the equation names is added to them. Every structure has that same count, which stay whole on the slab but are arranged anew, and its energy is taken against the layer alone, as its own search arranged it, which needn't be the lowest way. What is added can squeeze the spectators into the rest of a small cell, which can cost more than on a wide face at this coverage. Only a metal atom that is added, bare or in a complex, may bond to spectators, and not if one of its ligands is their like. Any other bond to one counts as another species, and so as another step. Whether such a layer would form, or last at a process's temperature, isn't tested here. Each reactant and product is at its lowest found, in a cell of its own with the whole layer. But SiH3N(CH3)2* was sought by landing the free molecule, so a lower form may lie behind a barrier. A path may pass through such a form, and the values still count from the given one.", "the_layer_alone_in_rev-vdW-DF2": {"copies_by_their_bonds": {"N to 1 Si": 6}}, "search": "The learned potential PET-MAD began 18 scans and 40 guesses with the bonds half made, tried tops in 96 further arrangements of the spectators, and refined the lowest. DFT tried 3 of its lowest paths, and a lower one may exist. Moves between sites, of the spectators too, are taken to be faster than the step.", "known_errors": ["Against 15 barriers of small molecules on Ru, Rh, Ir and NiAl, derived from measurements (three are those of functionals that match molecular beams, one of them RPBE), the mean absolute error was 0.41 eV (46% of the mean size) in rev-vdW-DF2, 0.50 (55%) in r²SCAN+rVV10, 0.35 (39%) in optB88-vdW and 0.16 (18%) in RPBE. On average rev-vdW-DF2 put the 7 from the gas 0.56 eV (77%) too low, the 5 splittings on the surface 0.29 eV (31%) too low and the 3 recombinations 0.28 eV (22%) too high. In rev-vdW-DF2, 29 differences between them of over 0.2 eV (0.87 on average) were 58% off, and 86% had the right sign. So rev-vdW-DF2 missed our pass mark (0.2 eV and 25%, with differences under 50% off and 85% right in sign). RPBE met it. Trends between faces are barely tested. No measured case had a halogen, a precursor or a large ligand, or was on Mo or a silicide.", "That check is of clean faces. Among spectators only two values were checked, water's binding among O on Ru and CO's barrier to burning among O on Rh (with 0.44 of a layer, against the measured 0.5), and the mean absolute error was 0.18 eV (20% of the mean size) in rev-vdW-DF2, 0.33 (37%) in r²SCAN+rVV10, 0.18 (21%) in optB88-vdW and 0.27 (30%) in RPBE. These are too few for a pass.", "A lower arrangement may exist. A fragment that is no step's reactant has seldom had such a start.", "Of 161 random states and tops on covered faces, a search twice as long from another seed found one lower by over 0.1 eV for 29 (18%), by 1.12 eV at most, and only a higher one for 25. It found one for 1 of the 2 that had none.", "In 14 random cases with no spin in the narrower cells, VASP's r²SCAN+rVV10 gave the saddles' heights over their two ends within 0.008 eV of this program's on average (1.0% of their mean size), and 0.04 eV at worst."], "outcome": "The top is a saddle that was converged on DFT's forces, with a negative curvature along its mode. DFT relaxations from its two sides gave the structures before and after it. Those could stop at 0.05 eV/Å, so either may be a shelf and no true minimum.", "top_above_the_reactants_eV": {"covered": {"rev-vdW-DF2": 0.29, "r²SCAN+rVV10": 0.36, "optB88-vdW": 0.3, "RPBE": 0.34, "range": "0.07 eV, 22% of their mean size (0.07 eV without RPBE)"}, "clean": {"rev-vdW-DF2": 0.06, "r²SCAN+rVV10": 0.07, "optB88-vdW": 0.09, "RPBE": 0.13}}, "top_above_the_free_molecule_eV": {"covered": {"rev-vdW-DF2": -0.2, "r²SCAN+rVV10": -0.42, "optB88-vdW": -0.31, "RPBE": 2.01, "range": "2.43 eV, 331% of their mean size (0.22 eV without RPBE)", "signs": "differ, but only by RPBE's"}, "clean": {"rev-vdW-DF2": -1.43, "r²SCAN+rVV10": -1.68, "optB88-vdW": -1.39, "RPBE": -0.22}}, "rise_of_the_top_from_the_clean_face_eV": {"rev-vdW-DF2": 1.23, "r²SCAN+rVV10": 1.26, "optB88-vdW": 1.08, "RPBE": 2.22, "range": "1.14 eV, 79% of their mean size (0.18 eV without RPBE)", "signs": "agree"}, "rates": {"about": "By transition-state theory, at kT/h over the highest in free energy of the top and the two sides, with no tunnelling, diffusion or count of equivalent paths. Where two fragments meet, a constant is per site, and is to be multiplied by both coverages. The adsorbate's atoms vibrate harmonically on a rigid slab, with imaginary modes and those under 50 cm⁻¹ raised to that, which understates the entropy of what is loosely bound. They leave out the layer's own vibrations and the entropy of its arrangements. The products apart have no energy here, so no rise to them is counted.", "°C": [200, 300, 400], "forward": {"rev-vdW-DF2_zero_point_change_to_the_top_eV": -0.07, "rev-vdW-DF2_prefactor_over_the_top_at_300_°C_per_s": "3.1e+12", "log10_rate_constant_per_s": {"rev-vdW-DF2": [10.1, 10.5, 10.8], "r²SCAN+rVV10": [9.3, 9.9, 10.3], "optB88-vdW": [10.0, 10.4, 10.8], "RPBE": [9.6, 10.1, 10.5], "range": [0.8, 0.6, 0.5], "range_without_RPBE": [0.8, 0.6, 0.5]}}, "from_the_gas": {"about": "Of an ideal gas that is trapped at every collision, and then either leaves or takes this step, on 15 sites a nm². It assumes a free way to where the path begins, which may be a ready hole in the layer, so the real chance may be orders of magnitude lower.", "collisions_per_site_and_s_at_10_Pa": [9300.0, 8500.0, 7800.0], "log10_chance_per_collision_if_the_way_in_is_free": {"rev-vdW-DF2": [-4.6, -4.8, -5.0], "r²SCAN+rVV10": [-2.2, -2.8, -3.3], "optB88-vdW": [-3.4, -3.8, -4.1], "RPBE": [-28.1, -24.2, -21.4], "range": [25.9, 21.4, 18.1], "range_without_RPBE": [2.4, 2.0, 1.7]}}}, "in_rev-vdW-DF2": {"apart": {"SiH3N(CH3)2*": "N to 1 Si"}, "along_the_path": {"before": {"eV_against_the_top_on_the_structures_mesh": -0.2, "parting_Si10–H12_Å": 1.48, "bonded": "N to 1 Si"}, "top": {"eV_against_the_top_on_the_structures_mesh": 0.0, "parting_Si10–H12_Å": 1.55, "bonded": "N to 1 Si; Si to 1 Ir"}, "after": {"eV_against_the_top_on_the_structures_mesh": -1.01, "parting_Si10–H12_Å": 2.43, "bonded": "N to 1 Si; Si to 1 Ir and 1 Si; H to 2 Ir"}}, "at_the_top": {"bonds_to_the_slab_Å": {"N5–Si(s)": [1.98], "Si10–Ir(s)": [2.99]}, "own_bonds_Å": {"C1–N5": 1.49, "N5–C6": 1.49, "N5–Si10": 1.85, "Si10–H11": 1.5, "Si10–H12": 1.55, "Si10–H13": 1.49}, "bader_charge_e": -0.06, "bader_charges_e": {"C1": 0.27, "N5": -1.53, "C6": 0.26, "Si10": 2.59}, "work_function_eV": {"the_layer_alone": 3.96, "with_it": 3.61}, "wavenumbers_cm-1": "80i 92 106 133 208 223 247 288 313 342 363 441 547 605 643 772 810 890 907 1006 1083 1105 1155 1206 1380 1402 1410 1426 1427 1439 1661 2088 2165 2913 2936 2995 3008 3028 3062", "to_the_nearest_spectators_Å": ["H7–H(l) 2.14", "H9–H(l) 2.19", "H2–N(l) 2.32"], "structure_Å": "C1 0.00 0.00 2.62; H2 -0.49 0.95 2.36; H3 -0.08 -0.19 3.70; H4 1.06 0.07 2.32; N5 -0.62 -1.11 1.86; C6 0.06 -2.38 2.24; H7 1.12 -2.32 1.97; H8 -0.05 -2.55 3.33; H9 -0.38 -3.22 1.68; Si10 -2.45 -1.23 2.16; H11 -2.58 -0.51 3.47; H12 -3.29 -0.56 1.03; H13 -2.77 -2.66 2.37; Si(s) -0.50 -0.82 -0.10; Ir(s) -2.82 -1.13 -0.81; H(l) 3.25 -2.13 2.02; H(l) 0.01 -5.00 2.91; N(l) 0.51 2.93 1.69"}}, "notes": ["On the clean face, the saddle's mode hardly changes the reacting Si–H distance, so it's mainly another motion, such as a turn, a slide or an approach to the slab.", "In RPBE the reactant lies above the free molecule at this structure, so barriers and rates from that state mean little there."], "doubts": ["The barrier to getting through the layer from the gas has no estimate here, and may be what limits this step.", "Some of these results are doubtful; see the notes after them."], "notes_on_the_results": {"doubts": ["On PET-MAD 12 of 56 starts of SiH3N(CH3)2* broke up, so it may split where it reaches the slab, as most of those starts put it in a ready hole in the layer. Its state is only the lowest that stayed whole.", "SiH3N(CH3)2* on the clean face has a pose 0.61 eV lower in rev-vdW-DF2 that counts as broken, though its Si–H distance is only 2.02 Å, so its energy depends on where a bond is taken to end.", "In rev-vdW-DF2 1 of 5 starts of SiH3N(CH3)2* on the clean face didn't stay as they were. The lowest of those became SiH2N(CH3)2* + H*, 0.61 eV below the given state, which may be short-lived.", "On PET-MAD 19 of 112 starts of SiH3N(CH3)2* on the clean face broke up, so it may split as it lands. Its state is only the lowest that stayed whole."]}, "run_times": ["a search for a fragment's layers with the learned potential PET-MAD (177 atoms): 5,671 s on 16 vCPUs (AMD EPYC).", "anneals by molecular dynamics, and relaxations with a learned potential, and not DFT (150 atoms): 94 s on one shared H100.", "relaxations with a learned potential, and not DFT (150 atoms): 2 s on one shared H100.", "rev-vdW-DF2 relaxation of a slab in our DFT code, 5 runs (150 atoms): 131 to 426 s each on 16 vCPUs (AMD EPYC).", "rev-vdW-DF2 single point on a slab in our DFT code, with a search for lower electronic states, 3 runs (150 to 163 atoms): 42 to 617 s each on 16 vCPUs (AMD EPYC, Intel Xeon).", "a search for a fragment's poses with the learned potential PET-MAD (109 atoms): 1,099 s on 16 vCPUs (AMD EPYC).", "a search for a step's saddles with the learned potential PET-MAD, 2 runs (109 to 163 atoms): 1,589 to 6,257 s each on 16 vCPUs (Intel Xeon).", "a search for a fragment's poses among spectators with the learned potential PET-MAD (163 atoms): 1,097 s on 16 vCPUs (AMD EPYC).", "rev-vdW-DF2 search for a saddle and its ends in our DFT code, with the learned potential PET-MAD choosing the steps (163 atoms): 1,345 s on 16 vCPUs (Intel Xeon).", "r²SCAN+rVV10 single point on a slab in our DFT code, with a search for lower electronic states, 2 runs (150 to 163 atoms): 147 to 168 s each on 16 vCPUs (AMD EPYC).", "optB88-vdW single point on a slab in our DFT code, with a search for lower electronic states, 2 runs (150 to 163 atoms): 39 to 67 s each on 16 vCPUs (AMD EPYC).", "RPBE single point on a slab in our DFT code, with a search for lower electronic states, 2 runs (150 to 163 atoms): 29 to 54 s each on 16 vCPUs (AMD EPYC, Intel Xeon).", "rev-vdW-DF2 force constants of an adsorbate by finite differences in our DFT code, 3 runs (163 atoms): 534 to 854 s each on 16 vCPUs (AMD EPYC, Intel Xeon)."]}